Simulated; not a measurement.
{"formula": "MnNi5Pt6", "space_group": "Cmmm", "property": "electric field gradients and quadrupole couplings", "method": {"name": "r²SCAN", "program": "our DFT code", "known_error": "These runs use our DFT code's usual PAW data, as the ground state did."}, "notes": ["The gradients are for atoms at rest. Vzz is the tensor's principal value of largest size. A coupling is the size of eQVzz/h, for the isotope's tabulated quadrupole moment Q (Stone, IAEA, INDC(NDS)-0833, 2021). A site's number counts its element's sites in the structure's order.", "Spin–orbit coupling is left out, which can move the gradients at and beside Pt. In our tests it moved some heavy elements' by next to nothing, and Bi's in Bi₂Se₃ by over half.", "The gradients are those of the magnetic state, whose order, uneven filling of the orbitals or slight distortion can give a site a gradient or an asymmetry that the structure's symmetry forbids. Where it makes a site's atoms differ, the largest is given. An NQR line leaves out the hyperfine field of that order, which would split it.", "The remaining notes are on the crystal's structure and ground state.", "r²SCAN can give a metal moments that are too large, or that the real one lacks, and can choose the wrong order."], "caution": "Some of these results are doubtful; see the notes after them.", "values": {"sites": {"Mn": {"Vzz_1e21_V_per_m2": -1.65, "asymmetry": 0.27, "isotope": "55Mn", "quadrupole_coupling_size_MHz": 13.2, "highest_NQR_line_MHz": 3.89}, "Ni1": {"Vzz_1e21_V_per_m2": -4.73, "asymmetry": 0.35, "isotope": "61Ni", "quadrupole_coupling_size_MHz": 18.5, "highest_NQR_line_MHz": 9.45}, "Ni2": {"Vzz_1e21_V_per_m2": 3.23, "asymmetry": 0.02, "isotope": "61Ni", "quadrupole_coupling_size_MHz": 12.7, "highest_NQR_line_MHz": 6.33}, "Ni3": {"Vzz_1e21_V_per_m2": 2.93, "asymmetry": 0.09, "isotope": "61Ni", "quadrupole_coupling_size_MHz": 11.5, "highest_NQR_line_MHz": 5.75}, "Pt1": {"Vzz_1e21_V_per_m2": 6.09, "asymmetry": 0.28, "Vzz_axis": "along c"}, "Pt2": {"Vzz_1e21_V_per_m2": 6.78, "asymmetry": 0.17, "Vzz_axis": "at 42° to its shortest bond (to Ni)"}}}, "structure": {"cell": {"a": 3.843, "b": 11.513, "c": 7.261}, "sites": [["Mn", "2a", 0, 0, 0], ["Ni", "2d", 0, 0, 0.5], ["Ni", "4i", 0, 0.3331, 0], ["Ni", "4j", 0, 0.3349, 0.5], ["Pt", "4l", 0, 0.5, 0.2566], ["Pt", "8n", 0, 0.1679, 0.2518]], "relaxed_in": "r²SCAN", "starting_structure": "a calculated one from the Alexandria database"}, "ground_state": {"method": "r²SCAN", "program": "our DFT code", "energy_above_hull_meV_per_atom": 13, "magnetic_order": "ferromagnetic"}, "notes_on_the_results": {"notes": ["At Pt1, a coarser mesh of k-points changes the gradient by 6%.", "At Pt2, a coarser mesh of k-points changes the gradient by 5%.", "By Löwdin's projections in our DFT code, Pt1's d orbitals hold 9.05 electrons, and dxy + dx²−y² − (dxz + dyz)/2 − dz² is −0.09, with z along the axis of Vzz; Pt2's d orbitals hold 9.05 electrons, and dxy + dx²−y² − (dxz + dyz)/2 − dz² is −0.09, with z along the axis of Vzz. These counts move charge from anions to cations, so they compare only between sites with like neighbours, and to about 0.03 electron. A positive imbalance makes Vzz more positive, but uneven p orbitals, which aren't counted, often outweigh it.", "The gradient at Pt1 and Pt2 is what is left of large parts that cancel.", "The gradient at Ni1, Ni2 and Ni3 is less sure than the known error says. In our repeats of gradients over 0.3 × 10²¹ V/m² that passed our other checks, our DFT code's and VASP's sizes differed by over a quarter at 17 of 48 sites of Ni, against 4% of the sites of most other elements.", "At Mn, Ni1, Ni2 and Ni3, a coarser mesh of k-points may change the gradient by up to a quarter, or by 0.04 × 10²¹ V/m² where it is small.", "We haven't compared a gradient at Pt1 and Pt2 with measurement, so the known error doesn't cover it."]}, "run_times": {"this_property": ["Our DFT code, r²SCAN single point with electric field gradients (12 atoms, 1,152 k-points, spin-polarised): 93 s on 16 vCPUs (Intel Xeon).", "Our DFT code, r²SCAN single point with electric field gradients on a coarser k-mesh as a check (12 atoms, 540 k-points, spin-polarised): 86 s on 16 vCPUs (Intel Xeon).", "Our DFT code, r²SCAN single point (12 atoms, 540 k-points, spin-polarised): 77 s on 16 vCPUs (AMD EPYC).", "Together these used 68 vCPU-minutes."]}}